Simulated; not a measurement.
{"case": "Mg in place of Ga at the interface of Al(001) on GaAs(001), ending in As", "method": "The results below are calculated by density functional theory, and not measured. Each follows the name of its functional. The learned potential PET-MAD relaxed 54 starting structures. From its lowest and displacements of the best, r²SCAN in our DFT code (PAW, 500 eV, Gaussian smearing of 0.1 eV) relaxed 12 to 0.02 eV/Å on a shifted 3×3 k-mesh, and gave the listed sites' values on 5×5. The slab has a dipole correction. Its two ends are held, at the distance that PET-MAD's relaxation or else the clean cell gave, unless r²SCAN's stress across it was over 0.3 GPa and so reset that. HSE06, also in our DFT code, ran on the whole cell at r²SCAN's structures. Its value is its difference from r²SCAN on 3×3, added to r²SCAN's. Taking that on 2×2 instead moves the energies and shifts that are given by up to 0.01 eV. For 3 of HSE06's sites our DFT code warned that a state with a gap or unpaired electrons might lie lower, which wasn't pursued. Band edges are the bulk crystal's in the same functional, placed in the cell by the potential at its atoms. For the lower density, only each region's lowest site, and any undistorted rival of a distorted one, were relaxed again by r²SCAN in a wider cell, with spin where they had it and values on 3×3. The meshes leave a change of under about 0.03 eV between the densities unresolved. A site has spin only where a moment is given. Nothing has spin–orbit coupling.", "check_against_measurements": "Too few measurements were found to check this method on compounds: r²SCAN missed 5 measured shifts of the barrier, all but one by hydrogen at an unknown density, by 0.06 eV (root mean square), against 0.14 eV for guessing no change. At contacts on Si and Ge the same method failed its checks of both segregation energies and shifts. No measurement tested a segregation or partition energy at a contact on a compound, which site is lowest, the barriers themselves, or any value in HSE06 or at the lower density.", "numerical_checks": "In 24 cases at contacts, r²SCAN single points in VASP came within 0.08 eV of our DFT code's for one segregation energy each and any shift, and a finer k-mesh moved those by up to 0.04 eV. A longer search found no lower site for that energy but for a form of Se in Si that only a dense sheet can take. A slab thinner by a fifth moved four dopants' energies at one contact by up to 0.07 eV from the semiconductor's interior and 0.13 eV from the metal's.", "limits": "This is one ordered interface at 0 K, with one dopant atom in each cell. It has no steps, dislocations, vacancies, clusters or second phases, which can dominate a real sample, and nothing tests whether so much of the dopant would dissolve.", "interface": "Calculated figures here are r²SCAN's, unless another method is named. Al (fcc, space group Fm-3m, with a = 3.99 Å before straining) is laid with its (001) face on GaAs(001), and its [1 0 0] direction along the semiconductor's [1 1 0]. The semiconductor has r²SCAN's own lattice, and the contact is strained to fit it, by +0.4% both along that direction and across it. This orientation was picked because it fits a small cell, and needn't be the one in which a real film grows. The GaAs ends in a plane of 4 As. The next plane has 4 Al, and the one over it 8 Al. The bonds from the semiconductor to the contact, up to 1.2 times the sum of the covalent radii, are 8 As–Al of 2.50 Å. The slab has 29 Å of the semiconductor under 16 Å of the contact. The contact's far face is held on the strained crystal's sites, and is bare. Hydrogen closes 6 of the 8 bonds of the semiconductor's far face, and lone pairs fill the rest. The learned potential PET-MAD searched over where the contact begins and how the two lie, with single atoms of Al added or removed, and r²SCAN relaxed 10 of its lowest structures. The lowest of those was taken. Short anneals with that potential then found no lower arrangement of the same atoms. The search may have missed a lower structure, and kept only abrupt ones, so any mixing or further reaction of the two crystals is left out. The structure wasn't compared with a measured one.", "definitions": "The segregation energy is that of the cell with Mg on the lowest site found at the interface, less that with it on the lowest found in one side's interior, both in place of Ga. It is negative where the dopant prefers the interface, which reaches from about 5.2 Å under the boundary to 3.7 Å over it. The boundary is the height at which GaAs, below, meets Al. The energies in sites count from that lowest site at the interface. Every cell is neutral and has one dopant, so in an interior too the dopants form a sheet. Its carriers can pass to the other side, 1 to 2 nm away, so that reference isn't a bulk crystal's at a set Fermi level. The shift is the doped cell's barrier for electrons less the clean cell's, from the electrostatic potential at the deep atoms of each side, so that it includes any band bending in the first 1 to 2 nm. The barrier for holes changes by as much the other way. A barrier lies between the Fermi level and a band edge of bulk GaAs, and is negative where the Fermi level is in that band. It wasn't tried in place of As or Al or as an interstitial, where it may lie lower.", "warnings": ["Some of these results are doubtful; see the notes after them."], "dopant_density_in_1e14_per_cm2": 1.56, "segregation_energy_eV": {"from the interior of GaAs": {"r2SCAN": -0.51, "HSE06": -0.62}}, "electron_barrier_shift_eV": {"r2SCAN": 0.47, "HSE06": 0.55}, "lowest_site_at_the_interface": {"relaxed_in": "r2SCAN", "place": "the second atomic layer of GaAs", "sort": "in place of Ga", "height_over_the_boundary_A": -2.1, "neighbours": "4 As at 2.54 to 2.57 Å", "replaces_atom": 74}, "barriers_eV": {"r2SCAN": {"clean": {"for electrons": 0.47, "for holes": 0.49}, "doped": {"for electrons": 0.94, "for holes": 0.02}}, "HSE06": {"clean": {"for electrons": 0.69, "for holes": 0.66}, "doped": {"for electrons": 1.24, "for holes": 0.11}}}, "at_a_lower_density_in_r2SCAN": {"dopant_density_in_1e14_per_cm2": 0.78, "segregation_energy_eV": {"from the interior of GaAs": null}, "electron_barrier_shift_eV": null, "neighbours_at_the_interface": "4 As at 2.56 to 2.58 Å"}, "sites": [{"relaxed_in": "r2SCAN", "place": "the interior of GaAs", "sort": "in place of Ga", "height_over_the_boundary_A": -13.5, "neighbours": "4 As at 2.53 Å", "replaces_atom": 39, "counts_as_the_interface": false, "energy_eV": {"r2SCAN": 0.51, "HSE06": 0.62}, "raises_the_upper_ends_levels_against_the_lowers_by_eV": {"r2SCAN": -0.57}}, {"relaxed_in": "r2SCAN", "place": "the sixth atomic layer of GaAs", "sort": "in place of Ga", "height_over_the_boundary_A": -7.8, "neighbours": "4 As at 2.53 Å", "replaces_atom": 43, "counts_as_the_interface": false, "energy_eV": {"r2SCAN": 0.4}, "raises_the_upper_ends_levels_against_the_lowers_by_eV": {"r2SCAN": -0.52}}, {"relaxed_in": "r2SCAN", "place": "the fourth atomic layer of GaAs", "sort": "in place of Ga", "height_over_the_boundary_A": -5.0, "neighbours": "4 As at 2.52 to 2.54 Å", "replaces_atom": 72, "counts_as_the_interface": true, "energy_eV": {"r2SCAN": 0.28, "HSE06": 0.32}, "electron_barrier_shift_eV": {"r2SCAN": 0.53, "HSE06": 0.7}}, {"relaxed_in": "r2SCAN", "place": "the second atomic layer of GaAs", "sort": "in place of Ga", "height_over_the_boundary_A": -2.1, "neighbours": "4 As at 2.54 to 2.57 Å", "replaces_atom": 74, "counts_as_the_interface": true, "energy_eV": {"r2SCAN": 0.0, "HSE06": 0.0}, "electron_barrier_shift_eV": {"r2SCAN": 0.47, "HSE06": 0.55}}], "change_in_an_electrons_potential_energy": {"about": "In r²SCAN, with the dopant on that lowest site: the median over the other atoms in slices of 4 Å, against the deep atoms of GaAs.", "height_over_the_boundary_A": [-29, -26, -22, -18, -14, -10, -6, -2, 2, 6, 10, 14, 17], "eV": [0.01, 0.0, 0.0, 0.0, 0.01, 0.01, 0.04, -0.08, -0.45, -0.47, -0.47, -0.47, -0.47]}, "why_null": ["For the lower density's energy from GaAs and the lower density's shift: the wider cell rearranged away from the dopant."], "structures": {"about": "Cartesian positions in Å, both relaxed in r²SCAN. The doped one has the lowest site at the interface, and began from PET-MAD's relaxed structure. Atoms count from 1.", "cell": [[8.0141, 0.0, 0.0], [0.0, 8.0141, 0.0], [0.0, 0.0, 59.9355]], "boundary_z": 36.67, "held_atoms": [1, 2, 8, 9, 15, 16, 22, 23, 29, 30, 31, 32, 33, 34, 122, 123, 127, 128, 132, 133, 137, 138, 142, 143, 147, 148, 152, 153, 157, 158], "clean": ["As 3.995 6.069 7.632", "Ga 6.172 2.026 9.239", "As 5.999 4.025 10.653", "Ga 8.002 7.999 12.073", "As 8.002 2.008 13.477", "Ga 2.000 6.017 14.912", "As 1.991 0.006 16.332", "As 3.995 1.874 8.020", "Ga 5.825 6.033 9.238", "As 5.998 0.018 10.654", "Ga 8.002 4.032 12.074", "As 8.002 6.016 13.508", "Ga 1.982 2.010 14.912", "As 1.991 4.013 16.332", "As 8.002 5.881 8.020", "Ga 1.818 2.026 9.239", "As 1.991 4.025 10.653", "Ga 3.995 0.025 12.075", "As 3.995 2.009 13.508", "Ga 5.989 6.017 14.912", "As 5.998 0.006 16.332", "As 8.002 2.061 7.632", "Ga 2.165 6.033 9.238", "As 1.992 0.018 10.654", "Ga 3.995 3.992 12.073", "As 3.995 6.015 13.478", "Ga 6.007 2.010 14.912", "As 5.998 4.013 16.332", "H 3.995 4.561 7.507", "H 3.995 0.508 7.383", "H 3.995 2.656 6.738", "H 8.002 6.661 6.736", "H 8.002 4.514 7.386", "H 8.002 0.553 7.507", "Ga 3.995 4.011 17.752", "As 3.994 6.016 19.169", "Ga 5.999 2.009 20.591", "As 5.998 4.013 22.011", "Ga 8.001 0.006 23.431", "As 8.001 2.009 24.850", "Ga 1.991 6.016 26.270", "As 1.990 0.006 27.690", "Ga 3.994 4.013 29.109", "Ga 3.995 0.008 17.752", "As 3.994 2.010 19.173", "Ga 5.997 6.017 20.591", "As 5.998 0.006 22.011", "Ga 8.001 4.013 23.431", "As 8.001 6.016 24.851", "Ga 1.990 2.009 26.270", "As 1.990 4.013 27.690", "Ga 3.994 0.006 29.109", "Ga 8.002 4.015 17.752", "As 8.001 6.017 19.173", "Ga 1.990 2.009 20.591", "As 1.991 4.013 22.011", "Ga 3.994 0.006 23.431", "As 3.994 2.009 24.851", "Ga 5.997 6.016 26.270", "As 5.997 0.006 27.690", "Ga 8.001 4.013 29.109", "Ga 8.002 0.004 17.751", "As 8.001 2.009 19.169", "Ga 1.992 6.017 20.591", "As 1.991 0.006 22.011", "Ga 3.994 4.013 23.431", "As 3.994 6.016 24.850", "Ga 5.998 2.009 26.270", "As 5.997 4.013 27.690", "Ga 8.001 0.006 29.109", "As 3.994 6.016 30.529", "Ga 5.997 2.009 31.949", "As 5.997 4.013 33.367", "Ga 8.000 0.005 34.785", "As 8.000 2.009 36.229", "Al 8.000 2.008 39.719", "Al 5.996 2.008 41.688", "Al 3.992 2.008 43.613", "Al 3.993 6.015 39.719", "Al 3.992 0.005 41.652", "Al 1.989 0.005 43.620", "Al 1.989 2.009 37.740", "As 3.994 2.009 30.529", "Ga 5.997 6.016 31.949", "As 5.997 0.006 33.367", "Ga 8.000 4.012 34.785", "As 8.000 6.016 36.229", "Al 5.996 0.005 39.626", "Al 5.996 6.015 41.688", "Al 3.992 6.015 43.613", "Al 5.996 4.012 39.626", "Al 3.992 4.012 41.652", "Al 1.989 4.012 43.620", "Al 1.989 6.016 37.740", "As 8.001 6.016 30.529", "Ga 1.990 2.009 31.949", "As 1.990 4.013 33.367", "Ga 3.993 0.005 34.785", "As 3.993 2.009 36.229", "Al 3.993 2.008 39.719", "Al 1.989 2.008 41.688", "Al 7.999 2.008 43.613", "Al 1.989 0.005 39.626", "Al 7.999 0.005 41.652", "Al 5.996 0.005 43.620", "Al 5.997 2.009 37.740", "As 8.001 2.009 30.529", "Ga 1.990 6.016 31.949", "As 1.990 0.006 33.367", "Ga 3.993 4.012 34.785", "As 3.993 6.016 36.229", "Al 1.989 4.012 39.626", "Al 1.989 6.015 41.688", "Al 7.999 6.015 43.613", "Al 8.000 6.015 39.719", "Al 7.999 4.012 41.652", "Al 5.996 4.012 43.620", "Al 5.996 6.016 37.740", "Al 5.996 2.008 45.585", "Al 3.992 2.008 47.532", "Al 1.988 2.008 49.483", "Al 7.998 2.008 51.447", "Al 6.001 2.008 53.435", "Al 3.992 0.005 45.579", "Al 1.988 0.005 47.539", "Al 7.999 0.005 49.479", "Al 5.995 0.004 51.447", "Al 3.997 0.004 53.435", "Al 5.996 6.015 45.585", "Al 3.992 6.015 47.532", "Al 1.988 6.015 49.483", "Al 7.998 6.015 51.447", "Al 6.001 6.015 53.435", "Al 3.992 4.012 45.579", "Al 1.988 4.012 47.539", "Al 7.999 4.012 49.479", "Al 5.995 4.011 51.447", "Al 3.997 4.011 53.435", "Al 1.988 2.008 45.585", "Al 7.999 2.008 47.532", "Al 5.995 2.008 49.483", "Al 3.991 2.008 51.447", "Al 1.994 2.008 53.435", "Al 7.999 0.005 45.579", "Al 5.995 0.005 47.539", "Al 3.991 0.005 49.479", "Al 1.988 0.004 51.447", "Al 8.004 0.004 53.435", "Al 1.988 6.015 45.585", "Al 7.999 6.015 47.532", "Al 5.995 6.015 49.483", "Al 3.991 6.015 51.447", "Al 1.994 6.015 53.435", "Al 7.999 4.012 45.579", "Al 5.995 4.012 47.539", "Al 3.991 4.012 49.479", "Al 1.988 4.011 51.447", "Al 8.004 4.011 53.435"], "doped": ["As 3.995 6.069 7.642", "Ga 6.172 2.026 9.249", "As 5.998 4.025 10.661", "Ga 8.002 7.998 12.077", "As 8.001 2.007 13.479", "Ga 1.999 6.015 14.911", "As 1.990 0.004 16.328", "As 3.995 1.874 8.030", "Ga 5.825 6.033 9.249", "As 5.998 0.018 10.661", "Ga 8.002 4.031 12.079", "As 8.001 6.015 13.510", "Ga 1.981 2.008 14.911", "As 1.989 4.011 16.327", "As 8.002 5.881 8.030", "Ga 1.818 2.026 9.249", "As 1.991 4.025 10.661", "Ga 3.995 0.024 12.079", "As 3.994 2.008 13.510", "Ga 5.989 6.015 14.911", "As 5.997 0.004 16.328", "As 8.002 2.061 7.643", "Ga 2.165 6.033 9.249", "As 1.991 0.018 10.661", "Ga 3.995 3.991 12.078", "As 3.994 6.014 13.479", "Ga 6.006 2.008 14.911", "As 5.997 4.011 16.327", "H 3.995 4.561 7.517", "H 3.995 0.508 7.393", "H 3.995 2.656 6.748", "H 8.002 6.661 6.746", "H 8.002 4.514 7.396", "H 8.002 0.553 7.517", "Ga 3.993 4.008 17.743", "As 3.992 6.013 19.159", "Ga 5.996 2.008 20.579", "As 5.994 4.011 21.998", "Ga 7.998 0.003 23.408", "As 7.997 2.003 24.828", "Ga 1.984 6.017 26.249", "As 1.984 0.003 27.675", "Ga 3.993 4.010 29.056", "Ga 3.993 0.006 17.745", "As 3.992 2.008 19.163", "Ga 5.994 6.013 20.579", "As 5.993 0.003 21.995", "Ga 7.998 4.011 23.415", "As 7.997 6.018 24.829", "Ga 1.983 2.003 26.249", "As 1.979 4.010 27.660", "Ga 3.988 0.003 29.096", "Ga 8.000 4.013 17.745", "As 7.999 6.014 19.165", "Ga 1.988 2.008 20.579", "As 1.988 4.011 21.998", "Ga 3.991 0.004 23.415", "As 3.990 2.005 24.835", "Ga 5.997 6.018 26.250", "As 5.994 0.004 27.676", "Ga 7.998 4.009 29.094", "Ga 8.000 0.001 17.745", "As 7.999 2.008 19.161", "Ga 1.990 6.013 20.579", "As 1.989 0.004 21.995", "Ga 3.991 4.010 23.418", "As 3.990 6.015 24.835", "Ga 5.997 2.003 26.250", "As 6.004 4.010 27.659", "Ga 7.997 0.002 29.099", "As 3.987 5.991 30.488", "Ga 5.973 1.990 31.922", "As 6.008 4.010 33.353", "Mg 7.990 0.008 34.887", "As 8.003 2.112 36.366", "Al 8.002 2.004 39.687", "Al 6.004 2.002 41.694", "Al 3.993 2.006 43.617", "Al 3.995 6.027 39.728", "Al 3.994 0.004 41.654", "Al 1.987 0.005 43.626", "Al 2.036 2.063 37.722", "As 3.986 2.030 30.488", "Ga 5.974 6.031 31.923", "As 5.993 0.004 33.325", "Ga 7.999 4.013 34.806", "As 8.002 5.917 36.364", "Al 6.003 0.005 39.613", "Al 6.004 6.021 41.694", "Al 3.993 6.017 43.617", "Al 5.987 4.012 39.678", "Al 3.993 4.011 41.667", "Al 1.988 4.012 43.627", "Al 2.036 5.957 37.722", "As 7.996 6.009 30.519", "Ga 2.001 1.989 31.926", "As 1.977 4.011 33.356", "Ga 3.987 0.001 34.656", "As 3.996 1.989 36.186", "Al 3.994 1.997 39.728", "Al 1.983 2.003 41.694", "Al 8.000 2.008 43.615", "Al 1.985 0.004 39.616", "Al 8.000 0.005 41.643", "Al 5.999 0.005 43.627", "Al 5.955 2.069 37.724", "As 7.996 2.009 30.519", "Ga 2.001 6.032 31.926", "As 1.979 0.003 33.331", "Ga 3.994 4.008 34.744", "As 3.997 6.027 36.187", "Al 2.003 4.012 39.672", "Al 1.983 6.020 41.695", "Al 8.000 6.016 43.615", "Al 8.002 6.019 39.686", "Al 8.001 4.012 41.654", "Al 5.998 4.012 43.626", "Al 5.955 5.952 37.724", "Al 5.997 2.009 45.586", "Al 3.992 2.009 47.535", "Al 1.989 2.008 49.488", "Al 7.998 2.008 51.447", "Al 6.001 2.008 53.436", "Al 3.993 0.005 45.580", "Al 1.989 0.005 47.542", "Al 7.999 0.005 49.483", "Al 5.995 0.005 51.447", "Al 3.997 0.005 53.436", "Al 5.997 6.015 45.586", "Al 3.992 6.015 47.535", "Al 1.989 6.015 49.488", "Al 7.998 6.015 51.447", "Al 6.001 6.015 53.436", "Al 3.993 4.012 45.580", "Al 1.988 4.012 47.543", "Al 7.999 4.012 49.483", "Al 5.995 4.012 51.447", "Al 3.997 4.012 53.436", "Al 1.989 2.009 45.586", "Al 7.999 2.006 47.537", "Al 5.995 2.008 49.488", "Al 3.991 2.008 51.447", "Al 1.994 2.008 53.436", "Al 8.000 0.005 45.580", "Al 5.996 0.005 47.542", "Al 3.992 0.005 49.480", "Al 1.988 0.005 51.447", "Al 8.004 0.005 53.436", "Al 1.989 6.015 45.586", "Al 7.999 6.018 47.537", "Al 5.995 6.015 49.488", "Al 3.991 6.015 51.447", "Al 1.994 6.015 53.436", "Al 8.000 4.012 45.577", "Al 5.998 4.012 47.543", "Al 3.992 4.012 49.481", "Al 1.988 4.012 51.447", "Al 8.004 4.012 53.436"]}, "notes_on_the_results": {"warnings": ["In r²SCAN the Fermi level of the doped cell lies at or past a band edge of GaAs. Carriers then limit the shift, which depends on the method's gap and the slab's thickness.", "In r²SCAN a site about halfway to the interior of GaAs differs from the like site there by −0.12 eV, so that reference depends on its depth or its neighbours."]}, "run_times": ["r²SCAN relaxation in our DFT code, 14 runs (158 atoms): 256 to 735 s each on 16 vCPUs (AMD EPYC).", "search of the dopant's sites with the learned potential PET-MAD (158 atoms): 149 s on 16 vCPUs (Intel Xeon).", "r²SCAN single point in our DFT code, 16 runs (158 atoms): 76 to 474 s each on 16 vCPUs (AMD EPYC).", "HSE06 single point in our DFT code, 4 runs (158 atoms): 308 to 672 s each on 60 vCPUs (Intel Xeon).", "HSE06 single point in our DFT code, 4 runs (158 atoms): 121 to 164 s each on 32 vCPUs (AMD EPYC).", "r²SCAN relaxation in our DFT code, 6 runs (316 atoms): 368 to 581 s each on 32 vCPUs (AMD EPYC).", "r²SCAN single point in our DFT code, 3 runs (316 atoms): 181 to 385 s each on 32 vCPUs (AMD EPYC).", "r²SCAN band edges of a bulk crystal in our DFT code, 2 runs (2 atoms): 5 to 7 s each on 16 vCPUs (AMD EPYC).", "HSE06 band edges of a bulk crystal in our DFT code (2 atoms): 8 s on 16 vCPUs (AMD EPYC)."]}